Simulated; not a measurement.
{"formula": "RbK2NpS4", "space_group": "P2/m", "property": "magnetic ordering temperature, exchange couplings and magnons", "method": {"name": "r²SCAN+rVV10 fit to collinear orders' energies, with a classical Monte Carlo", "program": "The DFT code and UppASD 6.0.2", "known_error": "Our tests had too few crystals with such spins to give its error."}, "notes": ["The couplings are from the energies of collinear orders, with the relaxed crystal held. 14 runs were made, in cells of up to 32 atoms. The k-meshes have 20 to 48 points.", "The Curie–Weiss temperature is much rougher than an ordering temperature, and can have the wrong sign where couplings compete.", "With the same couplings, quantum spins S would have mean-field and Curie–Weiss temperatures (S + 1)/S times as large as these classical ones.", "The remaining notes are on the crystal's structure and ground state.", "A partly filled 5f shell has several states in r²SCAN, and a calculation can end in one that is up to 0.1 eV per atom above the lowest, with another gap and another ranking of the magnetic orders.", "The ground state's moments on neptunium are the spins alone, without the orbital moments that spin–orbit coupling brings. The real moments on neptunium, and their order, may be quite different, or they may vanish.", "r²SCAN puts the filled 5f levels of neptunium too high and the empty ones too low, so the real gap may be much wider than r²SCAN's.", "With spin–orbit coupling a gap in r²SCAN+rVV10 is usually too narrow, so it needn't be nearer the real one than the gap without.", "r²SCAN+rVV10 can choose the wrong magnetic order, or give one to a crystal that really has none."], "caution": "Some of these results are doubtful; see the notes after them.", "structure": {"cell": {"a": 7.559, "b": 4.175, "c": 7.873, "beta": 110.36}, "sites": [["Rb", "1a", 0, 0, 0], ["K", "1e", 0.5, 0.5, 0], ["K", "1g", 0.5, 0, 0.5], ["Np", "1f", 0, 0.5, 0.5], ["S", "2m", 0.2082, 0, 0.7027], ["S", "2n", 0.2032, 0.5, 0.3092]], "relaxed_in": "r²SCAN+rVV10", "starting_structure": "a calculated one from the Alexandria database"}, "values": {"neel_temperature_K": null}, "ground_state": {"method": "r²SCAN+rVV10", "program": "dft", "energy_above_hull_meV_per_atom": 90, "magnetic_order": "antiferromagnetic"}, "notes_on_the_results": {"notes": ["Because of the f moments of Np, none of the figures below is given as a value.", "They are fitted to E = −Σ J e·e over pairs of unit vectors, so a positive J favours parallel spins. There are 4 couplings, out to 8.3 Å, which take in those of longer bonds. Of the couplings, 2 are too small to tell from none, and taken as none. The fit misses the energies by 0.43 meV per spin, where those energies span 23 meV per spin. So large a misfit could hide weak couplings that matter, so the results are rough. The spins are Np 2.0 μB, by the orders' net moments. Spin–orbit coupling is left out, and the functional describes the f moments of Np badly, so what follows may be far from the truth.", "The chief couplings in meV, each with the first atom's number of such neighbours and how their spins lie: Np–Np +10.9 (2 at 4.17 Å, parallel), −0.40 (2 at 7.56 Å, opposed).", "All of one atom's couplings add up to: Np +22.6 meV. In such a sum each counts as positive where it favours this order. In the model, parallel spins lie 0.80 meV per spin above this order, with the structure held.", "In the model this order is stable against every small turn, so no spiral, canting or other order lies lower.", "In a classical Monte Carlo (UppASD) it orders at 15 K, against 87 K in mean field. In one direction its order has next to no stiffness, since its layers or chains are hardly coupled or since couplings cancel, and a lone layer or chain of such spins never quite orders. So the Monte Carlo's figure is only an estimate: the temperature at which the order spreads across the finite sample that was simulated, or across one of its layers. Whether and where the real crystal orders would depend on its anisotropy and on quantum fluctuations, which are left out. The Curie–Weiss temperature is +81 K for these classical spins.", "Magnons, by UppASD's linear spin-wave theory without anisotropy: their band is 44 meV wide, and long waves travel at 2.7 km/s in the fastest direction. The long waves' speed in the slowest direction couldn't be settled."]}, "run_times": {"this_property": ["r²SCAN+rVV10 single point, 14 runs (spin-polarised): from 54 s (16 atoms, 48 k-points) to 5.0 min (32 atoms, 20 k-points) on 16 vCPUs (Intel Xeon), summing to 27 min.", "UppASD, classical Heisenberg Monte Carlo temperature scan with the model's ground state and spin waves (2 spins and 4 couplings per cell, supercells of some thousands of spins): 24 s on 16 vCPUs (Intel Xeon).", "Together these used 7.4 vCPU-hours."]}}